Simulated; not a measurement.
{"property": "adsorption energy", "adsorbate": "GeCl4", "adsorbate_name": "germanium tetrachloride", "adsorbate_formula": "Cl4Ge", "surface": "α-cristobalite SiO₂(101) with 4.9 single silanols per nm²", "series": ["Adsorption of compounds of Ge on α-cristobalite SiO₂(101) with 4.9 single silanols per nm², changing the ligands", "Adsorption of the compounds MCl4 on α-cristobalite SiO₂(101) with 4.9 single silanols per nm², changing the central atom M", "Adsorption of GeCl4 on hydroxylated crystalline oxides, changing the oxide", "Adsorption of GeCl4 on hydroxylated SiO₂, changing its form and face", "Adsorption of GeCl4 on the metals, nitrides and oxides that meet in selective deposition, changing the surface"], "definition": "The energy of the slab with one adsorbate, less those of the relaxed clean slab and the free adsorbate, so that a negative one means binding. It has no zero-point, thermal or spin–orbit term.", "method": "Plane-wave PAW DFT, with a dipole correction and Gaussian smearing of 0.01 eV, extrapolated to none. r²SCAN+rVV10 relaxed the slabs at a cutoff of 570 eV with the Γ point. rev-vdW-DF2, RPBE-D3, HSE06-D3 and ωB97M-V are self-consistent single points on those structures, at 510 eV (570 for ωB97M-V). D3 is the dftd3 library's, with zero damping for RPBE and Becke–Johnson damping for HSE06. The free adsorbate is in a box, at Γ. The DFT code's cutoffs are the middle of a smooth edge, and its single points have its search for lower electronic states. The slab's runs have no spin, and that with the adsorbate was tested for a magnetic state.", "slab": "The slab was cut from the bulk crystal, with two sheets of tetrahedra. Its lowest layers are held at the bulk's places, and their cut bonds are capped with H. Its top was annealed with the learned potential PET-MAD-S 1.6, and r²SCAN+rVV10 then chose among several forms. Its cell has 64 O, 32 Si and 16 H, and one adsorbate on one side, which is 0.61 per nm².", "search": "The learned potential PET-MAD with D3 and another learned potential proposed poses from 208 starts and 48 further moves. DFT took a few steps in 10 trials, and went on to relax 4. The search was for the whole molecule, and didn't look for its reactions, whose products may lie much lower. Starts were put in contact, so a barrier may lie between the gas and a structure here.", "known_errors": "Against 14 measured energies of small molecules on hydroxylated silica, r²SCAN+rVV10 failed our check. It missed them by 0.51 eV on average (95% of their mean), mostly binding too strongly, and changes between like cases by 0.30 eV (326%). The other methods' errors in the energies were 83% in rev-vdW-DF2, 78% in RPBE-D3, 101% in HSE06-D3 and 93% in ωB97M-V. All but one of those cases set a powder against the best site of a small patch of glass, which has deep hollows and strained Si. They leave out additions across a Si–O bond, by a rule made after the first results. On quartz, the one crystal, r²SCAN+rVV10's error was 5%. None of those adsorbates had Cl or Ge. In 76 adsorptions of molecules on silicon and, less often, its oxide and nitride, mostly weak ones, the mean differences from our values corrected to CCSD(T) were 8% (0.05 eV) for r²SCAN+rVV10, 10% for rev-vdW-DF2, 12% for ωB97M-V, 15% for RPBE-D3 and 17% for HSE06-D3. In 70 random cases, two searches that were at least as thorough as this one differed by over 0.05 eV in five (by up to 1.2 eV, or about 50%), and in a sixth only one of them found a minimum with the molecule whole. So a lower structure is missed in a few per cent or more. In 25 cases, 1.3 to 2 times the area moved the energy by 0.02 eV on average (1%), and 0.19 at most. In 27 cases on nine crystalline faces, a slab half as thick again moved it by 0.01 eV on average (1%) and 0.08 at most, but on rutile TiO₂(110) the thickness moved it by up to 0.3 eV (12%).", "adsorption_energy_eV": {"r²SCAN+rVV10": -0.44, "rev-vdW-DF2": -0.36, "RPBE-D3": -0.37, "HSE06-D3": -0.51, "ωB97M-V": -0.47}, "agreement": "The 5 functionals agree on the sign. They span 0.15 eV, or 34% of r²SCAN+rVV10's value.", "in_r²SCAN+rVV10": {"geometry": {"about": "A bond here is a distance within 0.4 Å of the sum of two covalent radii, or 0.3 Å with H.", "binding": "No atom of it is within bonding distance of the surface, and it has no ordinary hydrogen bond.", "pair_that_comes_nearest_to_a_bond_ang": {"adsorbate Cl to surface O": 3.16}, "height_of_its_lowest_Cl_over_the_outermost_O_ang": 0.99, "its_most_changed_bonds_free_and_adsorbed_ang": {"Ge–Cl": [[2.115, 2.118], [2.115, 2.118], [2.115, 2.117], [2.114, 2.114]]}, "largest_move_in_the_slab_but_for_H_ang": {"O": 0.05}, "shortest_distance_to_its_periodic_images_ang": 9.43}, "parts_of_the_energy_eV": {"straining_the_slab": 0.0, "straining_the_adsorbate": 0.0, "joining_the_two_in_those_shapes": -0.44}, "rVV10's_term_within_the_whole_eV": -0.28, "bader_charges_e": {"net_on_the_adsorbate's_atoms": 0.01}, "dipole_of_the_free_adsorbate_debye": 0.0, "shift_of_the_vacuum_level_on_adsorption_eV": 0.03, "vibrations": {"about": "Harmonic and unscaled. The slab is fixed. Modes against the surface are rough, and those under 100 cm⁻¹ aren't listed.", "free_per_cm": [450, 448, 448, 387, 168, 168, 168, 123, 123], "adsorbed_per_cm": [449, 446, 444, 385, 171, 170, 168, 129, 128], "change_of_zero_point_energy_on_adsorption_eV": 0.01}, "structure": {"about": "In Å, from the slab's nearest atom, with z along the outward normal.", "cell_ang": [[12.857, 0.0, 0.0], [-2.052, 12.692, 0.0], [0.0, 0.0, 29.0]], "adsorbate": ["Ge -1.61 -2.33 2.32", "Cl -1.47 -0.40 3.19", "Cl -1.95 -3.76 3.85", "Cl 0.22 -2.79 1.36", "Cl -3.22 -2.38 0.96"], "nearest_atoms_of_the_slab": ["H 0.00 0.00 0.00", "O 2.86 -3.10 -0.35", "O -5.20 -1.16 -1.36", "O -2.68 -0.99 -2.06", "O -0.30 -1.98 -1.97", "O -0.91 0.04 -0.34", "O -1.47 -4.33 -1.37", "H 2.71 -0.56 0.16", "O -4.07 -4.47 -1.79", "H -6.41 -3.74 0.15", "O 1.06 -4.15 -2.03", "O -6.82 -2.88 -0.04", "O -3.09 -6.04 -0.02", "Si -0.41 -3.55 -2.30", "H 3.77 -3.14 -0.02", "Si -2.74 -5.33 -1.44", "Si -1.13 -0.61 -1.82"]}}, "orbital_levels_from_the_vacuum_eV": {"about": "A thin slab's edges differ from a thick crystal's, and may be those of either face. An empty level within 1.2 eV of the vacuum is left out.", "r²SCAN+rVV10": {"clean_slab_over_the_whole_zone": {"highest_filled": -8.31, "lowest_empty": -1.59}, "free_adsorbate": {"highest_filled": -8.57, "lowest_empty": -3.28}, "with_the_adsorbate_on_the_mesh": {"highest_filled": -8.33, "lowest_empty": -3.26, "shares_of_those_on_the_adsorbate": [0.02, 0.96]}}, "HSE06": {"clean_slab_over_the_whole_zone": {"highest_filled": -9.17, "lowest_empty": -1.4}, "free_adsorbate": {"highest_filled": -9.27, "lowest_empty": -2.94}, "with_the_adsorbate_on_the_mesh": {"highest_filled": -9.16, "lowest_empty": -2.88, "shares_of_those_on_the_adsorbate": [0.78, 0.96]}}}, "runs_below": "They are those on the slab with its adsorbate, and any that ran out of memory. The references' had like inputs, and are left out with their warnings. The first steps were stopped after six on purpose, which the DFT code can call a failure.", "run_times": ["relaxations with a learned potential, and not DFT (117 atoms): 21 s on one shared H100.", "search for poses with the learned potential PET-MAD-S 1.6.0 and D3 (117 atoms): 1,331 s on 16 vCPUs (AMD EPYC).", "r²SCAN+rVV10 first steps from several poses in the DFT code, 3 runs (117 atoms): 215 to 434 s each on 8 vCPUs (AMD EPYC).", "r²SCAN+rVV10 relaxation, 4 runs (117 atoms): 34 to 332 s each on 8 vCPUs (AMD EPYC, Intel Xeon).", "r²SCAN+rVV10 forces at displaced structures, for vibrations, in the DFT code (117 atoms): 976 s on 8 vCPUs (AMD EPYC).", "r²SCAN+rVV10 single point, 2 runs (117 atoms): 148 to 289 s each on 8 vCPUs (AMD EPYC).", "rev-vdW-DF2 and RPBE single points (117 atoms): 56 s on 8 vCPUs (AMD EPYC).", "HSE06 single point (117 atoms): 18 s on one H200.", "ωB97M-V single point (117 atoms): 27 s on one H200."]}